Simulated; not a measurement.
{"formula": "Rb2KZnBr5", "space_group": "I4/mcm", "property": "Bader charges", "method": {"name": "r²SCAN+rVV10, with Bader's analysis of the density", "program": "our DFT code", "known_error": "In our tests on over 100 crystals, our DFT code's and VASP's mean charges of an element differed by 0.01 e in the median, and by about 0.3 e at most, in perchlorates, where our DFT code's match a calculation with all the electrons."}, "notes": ["Sites are numbered by element in the order of the structure's list, and are given only where an element's atoms differ by 0.05 e or more.", "A Bader charge is not an oxidation state: in a salt it's usually smaller, and in an alloy it also counts how the atoms share the space.", "Our own script averages the atoms' charges, and gives any maximum of the density on a bond between two like atoms of a non-metal or metalloid to those atoms.", "The remaining notes are on the crystal's structure and ground state.", "The gap of a halide in r²SCAN+rVV10 is typically 25 to 35% too narrow, by our tests."], "values": {"mean_charges_e": {"Rb": 0.84, "K": 0.89, "Zn": 1.01, "Br": -0.72}, "charges_of_unlike_sites_e": {"Br1": -0.84, "Br2": -0.68}, "mean_basin_volumes_Å3": {"Rb": 27.0, "K": 24.8, "Zn": 13.4, "Br": 41.3}}, "structure": {"cell": {"a": 8.993, "c": 14.765}, "sites": [["Rb", "8h", 0.1548, 0.6548, 0], ["K", "4a", 0, 0, 0.25], ["Zn", "4b", 0, 0.5, 0.25], ["Br", "4c", 0, 0, 0], ["Br", "16l", 0.1508, 0.6508, 0.3471]], "relaxed_in": "r²SCAN+rVV10", "starting_structure": "a calculated one from the Alexandria database"}, "ground_state": {"method": "r²SCAN+rVV10", "program": "our DFT code", "energy_above_hull_meV_per_atom": 18, "magnetic_order": "none"}, "run_times": {"this_property": ["Our DFT code, r²SCAN+rVV10 single point with Bader charges (18 atoms, 75 k-points): 42 s on 4 vCPUs (Intel Xeon)."]}}